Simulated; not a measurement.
{"formula": "Cr3Rh", "space_group": "Pm-3n", "property": "surface energy and work function", "of": {"face": "(1 0 0)", "terminations": ["Cr, with Cr2Rh at 1.19 Å beneath it as cut", "Cr2Rh, with Cr at 1.19 Å beneath it as cut"]}, "method": {"name": "r²SCAN on a slab", "program": "dft", "known_error": "In our r²SCAN tests on four faces of Fe and Ni, work functions were 0.25 to 1.0 eV too low, and Fe's mean surface energy matched measurement; other magnets' are untested."}, "notes": ["The slab was started in the crystal's magnetic order, and no other was tried at the face.", "The surface stress is rough: in our test on one face of a metal, it went from 0.8 to 1.9 N/m with the mesh and the thickness.", "The moments are sizes, for each element's outermost atoms, however deep those lie. Each is within a sphere whose radius is about 0.4 of its atom's shortest bond, so a change in that bond at the face changes the value by that alone.", "The cut breaks 39.9 Cr–Cr (2.37 to 2.92 Å) and 26.6 Cr–Rh (2.64 to 2.67 Å) bonds per nm², for the two new faces together.", "The slab's two sides differ, so its energy and stress are their means, and any pair of numbers is in the order of the terminations.", "The slab is bare and stoichiometric. A learned potential (PET-OMat) chose its cut and starting positions, from which r²SCAN relaxed it, with its middle held. A reconstruction may have been missed, and no other thickness was tried.", "The remaining notes are on the crystal's structure and ground state.", "r²SCAN puts the magnetic metals Cr, Fe and Co too low in energy beside many of their compounds, so one that has been made can seem unstable, most of all where that element is among its competing phases.", "r²SCAN can give a metal moments that are too large, or that the real one lacks, and can choose the wrong order."], "caution": "The crystal's structure or ground state is in some doubt; see the notes after the results.", "structure": {"cell": {"a": 4.747}, "sites": [["Cr", "6c", 0.25, 0, 0.5], ["Rh", "2a", 0, 0, 0]], "relaxed_in": "r²SCAN", "starting_structure": "a calculated one from the Materials Project", "slab": {"atoms": 24, "thickness_A": 14.2, "surface_cell": {"a": 4.75, "b": 4.75, "gamma": 90.6}}}, "values": {"mean_surface_energy_J_per_m2": 2.21, "work_function_eV": [3.93, 4.4], "mean_tensile_surface_stress_averaged_over_directions_N_per_m": -0.3, "outer_atoms_move_out_from_slab_middle_A": [{"Cr": 0.04}, {"Cr": {"least": -0.18, "greatest": 0.09}, "Rh": -0.04}], "moment_within_spheres_of_topmost_atoms_μB": [{"Cr": 3.36}, {"Cr": {"least": 2.87, "greatest": 3.18}}], "their_moment_within_spheres_in_the_crystal_μB": [{"Cr": 2.42}, {"Cr": 2.42}]}, "ground_state": {"method": "r²SCAN", "program": "dft", "energy_above_hull_meV_per_atom": 142, "magnetic_order": "antiferromagnetic"}, "notes_on_the_results": {"notes": ["Another cut of this face gives 2.24 J/m².", "The remaining notes are on the crystal's structure and ground state.", "In its magnetic order, a distortion strains the crystal by up to 1.1%, which is averaged out in the structure that is given."]}, "run_times": {"this_property": ["The learned potential PET-OMat, first guess at the structure, which DFT may not use (8 atoms): 7 s on 4 vCPUs (Intel Xeon).", "The learned potential PET-OMat, screening and relaxations of candidate slabs, 3 runs (at most 96 atoms): from 46 s (1 face) to 2.5 min (8 faces) on 16 vCPUs, summing to 4.6 min.", "r²SCAN relaxation in a fixed cell, 8 runs (spin-polarised, cell with vacuum): from 15 min (32 atoms, 48 k-points, 7 steps) to 4.1 h (64 atoms, 24 k-points, 7 steps) on 16 vCPUs, summing to 8.9 h.", "r²SCAN single point, 13 runs (spin-polarised): from 97 s (8 atoms, 1,944 k-points) to 61 min (16 atoms, 1,080 k-points) on 16 vCPUs, summing to 3.7 h.", "r²SCAN single point, 2 runs (64 atoms, spin-polarised, cell with vacuum): 21 min (60 k-points) and 28 min (45 k-points) on 32 vCPUs (AMD EPYC).", "Together these used 230 vCPU-hours.", "These runs were for 8 cuts of its faces together."]}}